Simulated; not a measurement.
{"formula": "YbSiN2", "space_group": "P2_1/c", "property": "refractive index and optical absorption", "method": {"name": "r²SCAN by independent particles, moved to HSE06's gap, without excitons, local fields, phonons or spin–orbit coupling", "program": "dft", "known_error": "We have no test on compounds of ytterbium, and in our tests on 54 other crystals with direct gaps over 1.2 eV, it missed the refractive index measured below the gap by 3% on average."}, "notes": ["The onsets share the error of HSE06's gap. In our tests on two compounds of divalent ytterbium, HSE06's gap without spin–orbit coupling was 0.3 and 0.85 eV narrower than the measured one.", "HSE06 puts ytterbium's filled 4f levels too high, so a gap that starts from them is too narrow, and far too narrow with the coupling.", "The remaining notes are on the crystal's structure and ground state.", "r²SCAN binds trivalent Yb too weakly, by about 0.6 eV for each Yb atom beyond its usual error, and divalent YbCl₂ by 0.4, in our tests against measurement.", "r²SCAN puts ytterbium's filled 4f states too high, so the real gap may be much wider than r²SCAN's.", "With spin–orbit coupling a gap in r²SCAN is usually too narrow, so it needn't be nearer the real one than the gap without."], "caution": "Some of these results are doubtful; see the notes after them.", "values": {"refractive_index_at_long_wavelengths": 2.34, "electronic_permittivity": 5.48, "refractive_index_at_589_nm": 2.5, "refractive_index_at_589_nm_by_polarisation": {"along b": 2.48, "at 12° from c": 2.48, "at 33° from a": 2.54}, "birefringence_at_long_wavelengths": 0.043, "birefringence_at_589_nm": 0.065, "abbe_number": 8.3, "onset_of_direct_absorption_at_1_per_μm_eV": 2.92, "onset_above_band_gap_eV": 0.16, "onset_of_direct_absorption_at_10_per_μm_eV": 3.06, "direct_absorption_at_589_nm_per_μm": 0, "efficiency_of_an_ideal_solar_cell_0.5_μm_thick_by_direct_absorption_percent": 5.4}, "structure": {"cell": {"a": 5.567, "b": 7.211, "c": 5.359, "beta": 111.35}, "sites": [["Yb", "4e", 0.1548, 0.0922, 0.3204], ["Si", "4e", 0.4007, 0.6425, 0.404], ["N", "4e", 0.2712, 0.0782, 0.9338], ["N", "4e", 0.308, 0.6831, 0.0659]], "relaxed_in": "r²SCAN", "starting_structure": "a guess, made by putting other elements into another crystal's structure, and relaxing or resizing it with learned potentials"}, "ground_state": {"method": "r²SCAN", "program": "dft", "energy_above_hull_meV_per_atom": 86, "magnetic_order": "none"}, "notes_on_the_results": {"notes": ["The shift to HSE06's gap, of 1.85 eV, is probably set by d or f levels. It would then be false for the other transitions, and this spectrum far from the real one.", "Every transition is moved up by 1.85 eV, which makes the least direct gap 2.77 eV, as in HSE06. That is also its band gap, to within 0.02 eV.", "The transition across r²SCAN's least direct gap, at Γ, is forbidden or nearly so: its Kane energy 2|p|²/m is under 0.01 eV. No transition at that point up to 3.0 eV higher has a mean Kane energy of 1 eV.", "The polarisations' onsets lie close together: their spread, from where one reaches 1 per μm to where all do, is 0.02 eV.", "Up to 10 eV, the mean ε₂, smoothed by 0.1 eV, has peaks of 6.0 at 3.5 eV and 6.4 at 9.4 eV.", "Sunlight (AM1.5G) offers 3.4 mA/cm² above the band gap of 2.76 eV, of which a film 500 nm thick on a mirror, with no reflection at its front, absorbs 2.4. With only the radiative loss of a perfect absorber with that gap, a film's efficiency would be 5.4%. That is as uncertain as the absorption near the edge.", "The shift exceeds the gap that it corrects, so the strength of the absorption near the edge is uncertain. r²SCAN misplaces the f levels of Yb, so the transitions from or to them are unreliable.", "Spin–orbit coupling, which is left out, narrows the least direct gap by 0.57 eV, and may move the onsets by as much. The Abbe number would be lower, with the edge so near to blue light. A solar cell's efficiency could be far from this one."]}, "run_times": {"this_property": ["HSE06 single point with band energies (16 atoms, 90 k-points, bands at 12 k-points): 3.9 min on 16 vCPUs (Intel Xeon).", "r²SCAN single point with independent-particle optics (16 atoms, 160 k-points, 40-point k-mesh for the optics, 141 bands, k·p interpolation between the k-points): 1.7 min on 4 vCPUs (Intel Xeon).", "r²SCAN single point with independent-particle optics (16 atoms, 160 k-points, 1 k-point for the optics, 41 empty bands): 59 s on 4 vCPUs (Intel Xeon).", "Together these used 74 vCPU-minutes."]}}